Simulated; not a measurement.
{"formula": "LaPd2BiAs", "space_group": "P4/nmm", "property": "electric field gradients and quadrupole couplings", "method": {"name": "r²SCAN", "program": "dft", "known_error": "In our tests on 74 crystals, 83 quadrupole couplings of various elements lay typically 10% from the measured ones, and within 25% four times in five, though small ones can be far off."}, "notes": ["The gradients are for atoms at rest. Vzz is the tensor's principal value of largest size. A coupling is the size of eQVzz/h, for the isotope's tabulated quadrupole moment Q (Stone, IAEA, INDC(NDS)-0833, 2021, and for Bi arXiv:2503.19488). A site's number counts its element's sites in the structure's order. The gradients are calculated with harder PAW data than usual, which can change the gradients at elements other than Bi by about a tenth.", "Spin–orbit coupling is left out, which can move the gradients at and beside Bi. In our tests it moved some heavy elements' by next to nothing, and Bi's in Bi₂Se₃ by over half."], "caution": "Some of these results are doubtful; see the notes after them.", "structure": {"origin_choice": 2, "cell": {"a": 4.671, "c": 10.221}, "sites": [["La", "2c", 0.25, 0.25, 0.2694], ["Pd", "2a", 0.75, 0.25, 0], ["Pd", "2c", 0.25, 0.25, 0.5952], ["Bi", "2c", 0.25, 0.25, 0.8609], ["As", "2b", 0.75, 0.25, 0.5]], "relaxed_in": "r²SCAN", "starting_structure": "a calculated one from the Open Quantum Materials Database"}, "values": {"sites": {"La": {"Vzz_1e21_V_per_m2": -4.68, "asymmetry": 0.0, "isotope": "139La", "quadrupole_coupling_size_MHz": 23.3, "highest_NQR_line_MHz": 5.0}, "Pd1": {"Vzz_1e21_V_per_m2": null}, "Pd2": {"Vzz_1e21_V_per_m2": null}, "Bi": {"Vzz_1e21_V_per_m2": 9.11, "asymmetry": 0.0, "Vzz_axis": "along c (towards a neighbouring Pd)", "isotope": "209Bi", "quadrupole_coupling_size_MHz": 93.0, "highest_NQR_line_MHz": 15.5}, "As": {"Vzz_1e21_V_per_m2": -8.71, "asymmetry": 0.0, "isotope": "75As", "quadrupole_coupling_size_MHz": 65.5, "highest_NQR_line_MHz": 32.8}}}, "ground_state": {"method": "r²SCAN", "program": "dft", "energy_above_hull_meV_per_atom": 97, "magnetic_order": "none"}, "notes_on_the_results": {"notes": ["In 10²¹ V/m², Vzz comes out as +0.04 (asymmetry 0.00) at Pd1 and +0.84 (asymmetry 0.00) at Pd2. That isn't given as a value, since it's what is left of large parts that cancel, on which our codes have disagreed.", "By Löwdin's projections, Bi's p orbital along the axis of Vzz holds 1.15 electrons, and the two across it 1.20 each on average. These counts move charge from anions to cations, so they compare only between sites with like neighbours, and to about 0.03 electron. In our tests an imbalance of under 0.2 electron followed the gradient poorly.", "At La and As, a coarser mesh of k-points may change the gradient by up to a quarter, or by 0.04 × 10²¹ V/m² where it is small."]}, "run_times": {"this_property": ["r²SCAN single point with electric field gradients (10 atoms, 1,800 k-points, 800 eV cutoff): 77 s on 16 vCPUs (Intel Xeon).", "r²SCAN single point with electric field gradients (10 atoms, 800 k-points, 800 eV cutoff): 3.4 min on 4 vCPUs (Intel Xeon).", "r²SCAN single point (10 atoms, 384 k-points): 37 s on 4 vCPUs (Intel Xeon).", "Together these used 36 vCPU-minutes."]}}